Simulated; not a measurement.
{"formula": "NaCuCrS3", "space_group": "P2_1/m", "property": "Bader charges", "method": {"name": "r²SCAN, with Bader's analysis of the density", "program": "our DFT code", "known_error": "In our tests on over 100 crystals, our DFT code's and VASP's mean charges of an element differed by 0.01 e in the median, and by about 0.3 e at most, in perchlorates, where our DFT code's match a calculation with all the electrons."}, "notes": ["Sites are numbered by element in the order of the structure's list, and are given only where an element's atoms differ by 0.05 e or more.", "A Bader charge is not an oxidation state: in a salt it's usually smaller, and in an alloy it also counts how the atoms share the space.", "Our own script averages the atoms' charges, and gives any maximum of the density on a bond between two like atoms of a non-metal or metalloid to those atoms.", "Electrons between the atoms, as in an electride, count as an atom's unless the density has a maximum there.", "The remaining notes are on the crystal's structure and ground state.", "Without a U, r²SCAN can turn an insulating sulfide or selenide with moments into a metal, as r²SCAN did GaV₄S₈ in our tests, though most such metals had no gap in HSE06 either.", "r²SCAN can give a metal moments that are too large, or that the real one lacks, and can choose the wrong order."], "caution": "The crystal's structure or ground state is in some doubt; see the notes after the results.", "structure": {"cell": {"a": 7.592, "b": 3.542, "c": 8.624, "beta": 108.97}, "sites": [["Na", "2e", 0.2151, 0.25, 0.2391], ["Cu", "2e", 0.0846, 0.25, 0.6025], ["Cr", "2e", 0.6766, 0.25, 0.1518], ["S", "2e", 0.1137, 0.25, 0.8674], ["S", "2e", 0.5434, 0.25, 0.8589], ["S", "2e", 0.7616, 0.25, 0.4566]], "relaxed_in": "r²SCAN", "starting_structure": "a calculated one from the Alexandria database"}, "values": {"mean_charges_e": {"Na": 0.88, "Cu": 0.53, "Cr": 1.4, "S": -0.94}, "charges_of_unlike_sites_e": {"S1": -0.99, "S2": -0.98, "S3": -0.84}, "mean_basin_volumes_Å3": {"Na": 9.7, "Cu": 11.4, "Cr": 9.5, "S": 26.3}}, "ground_state": {"method": "r²SCAN", "program": "our DFT code", "energy_above_hull_meV_per_atom": 72, "magnetic_order": "ferromagnetic", "kind_of_order_is_decided_in_this_method": false}, "notes_on_the_results": {"notes": ["The remaining notes are on the crystal's structure and ground state.", "The magnetic order is undecided, since the lowest states are too close to rank with confidence."]}, "run_times": {"this_property": ["Our DFT code, r²SCAN single point with Bader charges (12 atoms, 420 k-points, spin-polarised): 76 s on 16 vCPUs (Intel Xeon)."]}}